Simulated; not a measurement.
{"formula": "Cu2ZnSiS4", "space_group": "Pc", "property": "point defect", "of": {"defect": "Li on Zn's site"}, "method": {"name": "HSE06 supercell at one k-point, with the atoms held where r²SCAN left them after a search in PBEsol, and corrected for its size", "program": "VASP 6.6.1, with our DFT code for the band gap and the permittivities, and pydefect 0.10.1 for the correction", "known_error": "Only two deep acceptors' levels were checked, which were 0.06 and 0.13 eV deeper than measured."}, "notes": ["Charges from +1 to −1 were calculated, in a supercell of 64 atoms whose images lie 11.5 Å apart. There, at one mean-value k-point, away from Γ, VASP relaxed six defect structures with PBEsol, and then, with r²SCAN, the best at each charge that the defect held. A relaxation stops, often at its first step in the second functional, once it is predicted to gain under 4 meV more in the first or 8 meV in the second, and that gain is counted. One that runs out of steps may have up to 50 meV left. The size correction (after Kumagai and Oba) uses a static permittivity of 8.5 to 9.0 by axis.", "Only the nearest neighbours are listed, so longer bonds may be left out.", "The remaining notes are on the crystal's structure and ground state.", "r²SCAN puts Cu's and Ag's filled d levels too high, so such a compound's gap is typically 0.6 to 1.1 eV too narrow, and can close."], "caution": "Some of these results are doubtful; see the notes after them.", "values": {"host_band_gap_eV": 3.05, "stable_charges": [0, -1], "transition_levels": [{"charges": "0/-1", "above_valence_band_eV": 0.17, "below_conduction_band_eV": 2.88, "kind": "shallow acceptor"}]}, "structure": {"cell": {"a": 6.112, "b": 6.368, "c": 9.575, "beta": 129.64}, "sites": [["Cu", "2a", 0, 0.1542, 0], ["Cu", "2a", 0.2458, 0.329, 0.7508], ["Zn", "2a", 0.747, 0.3254, 0.2467], ["Si", "2a", 0.5033, 0.1732, 0.499], ["S", "2a", 0.1566, 0.175, 0.5034], ["S", "2a", 0.3762, 0.3297, 0.2586], ["S", "2a", 0.6209, 0.1424, 0.9947], ["S", "2a", 0.8625, 0.3263, 0.7397]], "relaxed_in": "r²SCAN", "starting_structure": "a calculated one from the Materials Project"}, "ground_state": {"method": "r²SCAN", "program": "our DFT code", "energy_above_hull_meV_per_atom": 0, "magnetic_order": "none"}, "notes_on_the_results": {"notes": ["VASP then ran HSE06 on two of the defect's structures and on the perfect cell, with the atoms held. Those are the states that were stable in r²SCAN or might become so, and the hybrid hasn't tested any other charge. The valence-band top is the perfect cell's highest level, moved by r²SCAN's step from its k-point to the true top, and the gap of 3.1 eV is HSE06's by our DFT code.", "As the Fermi level rises through the gap, the defect's charge goes from 0 to −1. (0/−1) is shallow: no deeper state of its hole was found, and a hydrogen-like model with a calculated band mass of 0.95 free-electron masses binds it by roughly 0.17 eV. No positive state was found to be stable in the gap.", "Counting from the valence-band top, the study from r²SCAN's energies, in the same gap, has (0/−1) shallow, about 0.17 eV from the valence-band top by a hydrogen-like model.", "At a charge of −1, it has 4 S at 2.35 to 2.38 Å, where Zn had 4 S at 2.33 Å.", "In HSE06 some of the charge is in a band at a charge of 0, so that state is left out.", "These further numbers aren't settled. A state at a charge of 0 isn't counted, since some of the charge is in a band. If it is counted, then by HSE06's own states, at 0 and −1, (0/−1) lies 0.21 eV above the valence-band top. The energy of so spread a hole depends on the cell. At its one k-point, the perfect crystal's highest filled level lies 0.12 eV below the valence-band top, and the hole gains up to 0.11 eV by exchange with itself.", "A shallow level's depth isn't the hybrid's own, since the model takes its mass and permittivity from the study in r²SCAN. HSE06 often makes so wide a gap too narrow, by a few tenths of an eV or, in the widest, by over 2 eV, so levels may lie further from one edge or both than is given, and one just inside the true gap may be missed."]}, "run_times": {"this_property": ["Our DFT code, r²SCAN single point (16 atoms, 36 k-points): 18 s on 4 vCPUs (Intel Xeon Platinum 8488C).", "Our DFT code, HSE06 single point with band energies (16 atoms, 36 k-points, bands at 3 k-points): 1.7 min on 16 vCPUs (AMD EPYC).", "Our DFT code, r²SCAN single point with band energies (16 atoms, 64 k-points, bands at 4 k-points): 24 s on 4 vCPUs (AMD EPYC).", "Our DFT code, r²SCAN DFPT Γ-point phonons, permittivity and Born charges with their ground state (16 atoms, 54 k-points, further k-points of its own for the field's response): 7.7 min on 4 vCPUs (Intel Xeon Platinum 8259CL).", "pydefect, finite-size charge corrections, 6 runs: 2 to 4 s each on 4 vCPUs, summing to 14 s.", "Its runs, timed or not, include those on the perfect crystal, and the semilocal search for the defect's structures."]}}